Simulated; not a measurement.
{"property": "core-level binding energies and their shifts (XPS)", "surface": "bare InAs(110)", "species": "What this step leaves on the surface.", "step": "Dissociative adsorption, on bare InAs(110): InMe₃ dissociates at its bond to Me", "equation": "InMe₃ → InMe₂* + Me*", "notation": "A star marks what is bound to the surface. Me is methyl.", "molecules": ["InMe₃, trimethylindium (TMIn)"], "structure_from": "r²SCAN+rVV10 in our DFT code relaxed it, after a search with a learned potential. In that functional the step's energy is -1.51 eV, where a negative one is downhill. That doesn't show that the step occurs, and the product may have lower forms.", "series": ["Core levels after a step on several surfaces: InMe₃ dissociates at its bond to Me, changing the surface", "Core levels after a step on bare InAs(110): MMe₃ dissociates at its bond to Me, changing the central atom M"], "slab": "The slab was cut from the bulk crystal, with 5 atomic layers and a bare, relaxed back. The lowest 2 are held. Here its cell has 31 In, 30 As, 3 C and 9 H in all, on 1.57 nm², which makes 0.64 of the added species per nm².", "definition": "A binding energy is the energy that takes one electron out of that atom's core shell, with the other electrons relaxed and the nuclei held, as in the main line of an X-ray photoelectron spectrum (XPS). It counts from the clean face's vacuum level, with the substrate's own lines held where they are on the clean face, as spectra are aligned in practice. A measured spectrum counts from the sample's Fermi level, and so lies several eV lower, so it's the distances between the lines here, the substrate's included, that compare with one. A shift is this line less the other, so that a positive one is a higher binding energy. Its initial-state part is the change in the depth of the shell's Kohn–Sham level without a hole, and its final-state part is the rest, which is negative where the hole is better screened. Satellites, multiplets and vibrations are left out.", "method": "Plane-wave PAW DFT in VASP 6.6.1, in r²SCAN, HSE06 and PBEsol, all on that one structure, with a cutoff of 450 eV, real-space projectors, Gaussian smearing of 0.05 eV, a shifted 2×2 mesh, and the Coulomb kernel cut off across the vacuum. The PAW files are In_d, As_GW, C and H. Each energy is the difference of two self-consistent total energies, with and without the hole (ΔSCF). The hole is spherical and has no spin, and the rest of the core is frozen. The runs have no spin. The electron leaves the slab. Our own classical correction turns the thin slab, with a hole in every cell, into a thick solid with one hole. It treats the hole as a charge in a layered dielectric (after Komsa and Pasquarello, Phys. Rev. Lett. 110, 095505, 2013), whose permittivity is the slab's own answer to a field in r²SCAN. With a hole the bands' fillings are held, with few or no empty bands, so VASP's warnings of too few bands and of their order are expected. The energy is minimised until a step gains under 3 meV, or for at most 16 steps (twice, if those still gain over 30), in PBEsol from the ground state's orbitals, and then in each other functional from the last one's. That aims at the state which grows out of the ground state, though where the hole pulls an empty level down, electrons can drift into it. HSE06 took one point of that mesh, plus r²SCAN's change from there to the whole mesh. Charges are Bader's, from critic2, and count the hole's own. They're only a rough guide to a shift, since a hole makes its atom's basin swell, and the border between two atoms of one element moves easily. So a species' gain of Bader electrons overstates what the hole draws from the slab, most of all where its atom is bonded to the surface. A bond here is a distance within about 0.4 Å of the sum of two covalent radii.", "scale": "The calculation gives only differences, so each functional is made to match one measured line of each element, which no shift depends on: In 3d5/2 at 443.9 eV from the Fermi level in indium (as given by the X-Ray Data Booklet), with HSE06 made to match r²SCAN on InMe3 gas instead; C 1s at 290.84 eV in CH4 gas (as given by Wang and Chong, 2025); As 3d5/2 at 41.7 eV from the Fermi level in arsenic (as given by the X-Ray Data Booklet), with HSE06 made to match r²SCAN on AsH3 gas instead. ", "known_errors": "Our lab check was on bare and ended faces of Si, Ge, diamond and SiC, small organic molecules on Si and Ge, and bare III–V faces. r²SCAN missed 31 measured shifts between two lines of one element in one sample by 0.12 eV on average, or 25% of their mean size (HSE06 by 0.12 eV and PBEsol by 0.14 eV), and by 0.6 at most, and had the right sign in 24 of the 25 of 0.2 eV or more. It missed 6 distances between lines of unlike elements by 0.17 eV on average, or 0.06% (HSE06 by 0.16 eV and PBEsol by 0.24 eV), and by 0.3 at most. In a change of those from one species or surface to another it missed by 0.23 eV, or 25% of the changes' mean size. That met our own marks. It had no case like this one, with such a species on this sort of substrate, so these values' errors may be larger. The scale of In and As is set in a metallic crystal, and carries over to other materials less well. On such scales r²SCAN's binding energies of gases were off from measurements by -0.1 to +0.1 eV for Sn, -1.2 to -0.3 eV for Ti, -1.1 to -0.3 eV for Cr, +0.3 to +0.4 eV for Fe and +0.2 to +0.9 eV for Co (at most 0.3%), and no other element was tested. A distance between such a line and another element's has that error too, and shifts between like compounds should be surer. On the molecules by which we chose the PAW files, r²SCAN's shifts differed on average from those of all-electron PySCF, whose whole core relaxes, by 0.04 eV for In (2%; 3 molecules; 0.08 eV in the final-state part alone), 0.05 eV for C (1%; 10 molecules; 0.03 eV in the final-state part alone) and 0.07 eV for As (3%; 3 molecules; 0.03 eV in the final-state part alone). In tests on a few insulators and semiconductors, a line moved by 0.03 eV on average and 0.16 at most with the holes twice as far apart, at the same coverage (21 holes, in PBEsol); by 0.03 eV on average and 0.10 at most with a thicker slab (9 holes, in PBEsol); by 0.01 eV on average and 0.08 at most with a finer k-mesh (15 holes, in PBEsol); by 0.03 eV on average and 0.13 at most with a cutoff of 600 eV and exact projectors (9 holes, in r²SCAN). Between our thin slabs of one compound, the distance of the substrate's own lines from each other varies by up to about 0.4 eV (0.7 in SrTiO₃). No shift of a surface species from a free molecule was checked against measurements, and such a one also has the error of the face's vacuum level. The lines are for this coverage, and include the field of the species in the other cells. In three PBEsol tests outside metals, a quarter of the coverage moved a line by 0.14 to 0.37 eV, or 14 to 27% of the species' change to the vacuum level. A line also depends on its structure: bonds 0.02 Å shorter moved one molecule's Hf 4f by 0.22 eV.", "substrate": {"about": "Its own lines are of a hole on one atom near the clean slab's middle, which is only 5 Å under its outermost atoms, moved by their initial-state shifts to the mean of that element's atoms there.", "binding_energy_eV": {"In 3d5/2": {"r²SCAN": 449.02, "HSE06": 448.98, "PBEsol": 448.92}, "As 3d5/2": {"r²SCAN": 45.34, "HSE06": 45.39, "PBEsol": 45.45}}, "electronic_permittivity_in_the_slab's_middle_in_r²SCAN": 12.1, "change_of_the_vacuum_level_from_the_clean_face's_in_r²SCAN_eV": -0.33}, "lines": [{"line": "In 3d5/2", "atom": "In1", "which_is": "In in C2H6In, bonded to 2 C, and to As of the surface", "atoms_like_it_with_itself": 1, "bond_lengths_ang": {"C": [2.17, 2.17], "surface As": [2.61]}, "height_over_the_clean_face's_outermost_heavy_atom_ang": 1.2, "binding_energy_eV": {"r²SCAN": 449.63, "HSE06": 449.61, "PBEsol": 449.49}, "shifts": [{"from": "the substrate's own line", "eV": {"r²SCAN": 0.61, "HSE06": 0.63, "PBEsol": 0.57}, "initial-state_part_in_r²SCAN_eV": 0.01, "final-state_part_in_r²SCAN_eV": 0.6}, {"from": "free InMe3's In bonded to 3 C", "eV": {"r²SCAN": -0.86, "HSE06": -0.89, "PBEsol": -1.02}, "initial-state_part_in_r²SCAN_eV": 1.27, "final-state_part_in_r²SCAN_eV": -2.13}], "in_r²SCAN": {"bader_charge_without_and_with_the_hole_e": [1.06, 1.26], "species'_gain_of_bader_electrons_with_the_hole": 0.51, "correction_for_the_hole's_images_already_included_eV": 2.06}}, {"line": "C 1s", "atom": "C2", "which_is": "C in CH3, bonded to 3 H, and to In of the surface", "atoms_like_it_with_itself": 1, "bond_lengths_ang": {"H": [1.09, 1.09, 1.09], "surface In": [2.17]}, "height_over_the_clean_face's_outermost_heavy_atom_ang": 1.6, "binding_energy_eV": {"r²SCAN": 287.77, "HSE06": 287.76, "PBEsol": 287.87}, "shifts": [{"from": "free InMe3's C bonded to 3 H and In", "eV": {"r²SCAN": -1.58, "HSE06": -1.63, "PBEsol": -1.6}, "initial-state_part_in_r²SCAN_eV": 0.33, "final-state_part_in_r²SCAN_eV": -1.91}], "in_r²SCAN": {"bader_charge_without_and_with_the_hole_e": [-0.42, -1.2], "species'_gain_of_bader_electrons_with_the_hole": 0.42, "correction_for_the_hole's_images_already_included_eV": 2.13}}, {"line": "C 1s", "atom": "C3", "which_is": "C in C2H6In, bonded to 3 H and In", "atoms_like_it_with_itself": 2, "bond_lengths_ang": {"H": [1.09, 1.09, 1.09], "In": [2.17]}, "height_over_the_clean_face's_outermost_heavy_atom_ang": 1.8, "binding_energy_eV": {"r²SCAN": 288.52, "HSE06": 288.52, "PBEsol": 288.54}, "shifts": [{"from": "free InMe3's C bonded to 3 H and In", "eV": {"r²SCAN": -0.83, "HSE06": -0.86, "PBEsol": -0.93}, "initial-state_part_in_r²SCAN_eV": 1.04, "final-state_part_in_r²SCAN_eV": -1.87}], "in_r²SCAN": {"bader_charge_without_and_with_the_hole_e": [-0.4, -1.24], "species'_gain_of_bader_electrons_with_the_hole": 0.29, "range_of_the_like_atoms'_initial-state_shifts_from_this_one_eV": [0.0, 0.07], "correction_for_the_hole's_images_already_included_eV": 2.17}}, {"line": "In 3d5/2", "atom": "In4", "which_is": "surface In bonded to 3 As, and to C of the species", "atoms_like_it_with_itself": 1, "bond_lengths_ang": {"As": [2.64, 2.66, 2.76], "species C": [2.17]}, "height_over_the_clean_face's_outermost_heavy_atom_ang": -0.1, "binding_energy_eV": {"r²SCAN": 448.68, "HSE06": 448.63, "PBEsol": 448.62}, "shifts": [{"from": "the substrate's own line", "eV": {"r²SCAN": -0.34, "HSE06": -0.35, "PBEsol": -0.29}, "initial-state_part_in_r²SCAN_eV": -0.58, "final-state_part_in_r²SCAN_eV": 0.24}], "in_r²SCAN": {"bader_charge_without_and_with_the_hole_e": [0.93, 1.06], "correction_for_the_hole's_images_already_included_eV": 1.94}}, {"line": "As 3d5/2", "atom": "As5", "which_is": "surface As bonded to 3 In, and to In of the species", "atoms_like_it_with_itself": 1, "bond_lengths_ang": {"In": [2.62, 2.66, 2.76], "species In": [2.61]}, "height_over_the_clean_face's_outermost_heavy_atom_ang": -0.3, "binding_energy_eV": {"r²SCAN": 45.48, "HSE06": 45.53, "PBEsol": 45.58}, "shifts": [{"from": "the substrate's own line", "eV": {"r²SCAN": 0.14, "HSE06": 0.14, "PBEsol": 0.12}, "initial-state_part_in_r²SCAN_eV": -0.01, "final-state_part_in_r²SCAN_eV": 0.15}], "in_r²SCAN": {"bader_charge_without_and_with_the_hole_e": [-0.84, -0.84], "correction_for_the_hole's_images_already_included_eV": 1.92}}], "agreement_of_the_functionals": {"shifts_whose_sign_they_agree_on": 6, "shifts_whose_sign_they_disagree_on": 0, "their_mean_span": "0.07 eV, or 10% of the shifts' mean size"}, "clean_face's_top_atoms'_binding_energies_in_r²SCAN_eV": ["As bonded to 3 In, 0.0 Å deep: 45.21", "In bonded to 3 As, 0.7 Å deep: 449.32"], "structure": {"about": "In Å, with z along the outward normal. The atoms with lines are numbered, and the rest of the species and the slab's nearest atoms follow.", "cell_ang": [[12.903, 0.0, 0.0], [0.0, 12.165, 0.0], [0.0, 0.0, 22.0]], "atoms": ["In1 0.00 0.00 0.00", "C2 -2.14 -4.88 0.48", "C3 -1.93 0.73 0.66", "In4 -2.48 -3.67 -1.29", "As5 -0.17 -2.16 -1.46", "H -2.16 -4.25 1.37", "H -1.18 -5.39 0.40", "H -2.93 -5.63 0.56", "H -1.89 1.78 0.95", "H -2.24 0.15 1.53", "H -2.70 0.56 -0.11", "C 1.93 0.78 0.61", "H 1.84 1.82 0.94", "H 2.29 0.19 1.45", "H 2.67 0.68 -0.18", "In 2.18 -3.23 -1.90", "As -4.43 -1.90 -1.13", "In -0.14 -0.64 -3.64", "As -2.28 -5.13 -3.51", "In 2.05 2.85 -1.91", "In -2.28 2.84 -1.87", "As 4.24 -1.88 -1.15", "As -0.11 4.10 -1.15", "As -4.42 4.15 -1.17", "As 2.03 0.87 -3.60", "As -2.28 0.88 -3.59"]}, "run_times": ["the ground state of a slab in VASP, in PBEsol and then r²SCAN, with its answer to a field (73 atoms): 762 s on 16 vCPUs (Intel Xeon).", "the ground state of a slab in VASP, in PBEsol and then r²SCAN and then HSE06 (73 atoms): 2,383 s on 16 vCPUs (AMD EPYC).", "a core hole of a slab in VASP, in PBEsol and then r²SCAN, 5 runs (73 atoms): 352 to 606 s each on 16 vCPUs (AMD EPYC, Intel Xeon).", "a core hole of a slab in VASP, in PBEsol and then r²SCAN and then HSE06, 5 runs (73 atoms): 875 to 1,086 s each on 16 vCPUs (AMD EPYC, Intel Xeon)."]}